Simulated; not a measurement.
{"material": "amorphous Hf₂Ta₂O₉ on monolayer MoS₂", "family": "amorphous insulators on monolayer channels", "design": {"channel": "MoS2", "host": "Ta", "guest": "Hf", "share": 0.5, "nitrogen": 0}, "what": "one periodic stack of amorphous Hf₂Ta₂O₉ and monolayer MoS₂, with two interfaces", "formula": "Hf16Mo12Ta16H8O76S24", "method": "A stack is periodic, with one perfect trigonal prismatic sheet of 12 formula units between the two faces of a film of the insulator. The film was melted and quenched alone by the learned potential PET-MAD, with every mass set to 25 u, and four hydrogens on each face, which extra anions balance (two H₂O in an oxide). Restraints kept it within 21 Å, the anions apart, and each hydrogen on an anion near its face. That potential, with D3's dispersion, laid the sheet on the film and set the stack's height. Then r²SCAN+rVV10 relaxed its atoms for up to about eight steps at Γ, and r²SCAN at one other k-point lined up the sheet and the film's middle by the potentials at their atoms. The insulator's edges are medians over 6 cells of the glass alone, which PET-MAD quenched and r²SCAN relaxed. They are from PBE0 with 1/ε∞ of exact exchange, in one snapshot of PET-MAD's zero-point and 300 K vibrations. The sheet is cut from the 2H crystal, as r²SCAN+rVV10 relaxes that. Its edges are the free sheet's in HSE06, each moved as spin–orbit coupling moves r²SCAN's. The code is our DFT code, but for the crystal, the spin–orbit shifts and the glass's ε∞, which are VASP's.", "check_against_measurements": {"summary": "This method failed its check, against 20 barriers for holes by photoemission on MoS₂ and WS₂ of one or more layers. A change of insulator was 1.31 eV off (root mean square), where 0.5 was allowed and predicting no change gives 1.28. The values were 1.0 eV off, and the worst, one each of TiO₂ and ZnO, 2.5 eV. Three changes of channel on silica were 0.95 eV off, against 0.57. Six conduction edges by internal photoemission were from 0.4 eV too low to 1.4 eV too high. These figures are from before hydrogen was tethered to the anions in the melt. The channel's gap, which the barrier for electrons subtracts, is unchecked, as are the density, the permittivity and the bonds.", "properties": {}}, "caveats": ["The barriers rest on the dipoles of the film's faces, which the potential and the assumed amount of hydrogen set, and the standard errors leave that out. The potential feels no long-range field, and nothing keeps a film unpolarised. So a stack's barriers are for the film's middle, between faces whose own can differ by 2 eV. An insulator that is grown on a sheet may meet it quite differently, and its screening of the sheet's gap isn't included.", "A stack has a gap if r²SCAN gives it over 0.3 eV at its one k-point. The others are averaged in, and the mean is unsound if they are the majority.", "By our own rule, a cell is partly crystallised if its cations' strongest Bragg peak is over half a perfect crystal's. Glassy ones have 0.15 to 0.4 of it, and some lie between.", "The hybrid's gaps of these glasses can miss those of real films by about 2 eV either way. Silica's is 9.9 eV against a measured 8.9 (Afanas'ev and Stesmans, 2000).", "The quick quench leaves defects in some films, such as molecules of water, or silicon with under four anions."], "against_photoemission": "This very pair wasn't compared. In the check's Hf₀.₆₄Al₀.₃₆O₁.₈₂ on multilayer MoS₂, the barrier for holes is 0.34 eV below one group's measured value. In the check's HfO₂ on multilayer MoS₂, the barrier for holes is 0.19 eV above the median of 2 series of measurements (whose values span 0.2 eV). This design may miss by another amount.", "this_stack": {"electron_barrier_ev": 1.663, "hole_barrier_ev": 2.126, "r2scan_gap_at_one_k_point_ev": 2.149}, "mean_of_all_stacks": {"electron_barrier_ev": 1.535, "hole_barrier_ev": 2.255, "percent_with_a_gap": 100.0}, "partly_crystallised": false, "strongest_bragg_peak_of_the_cations": 0.282, "closest_pair_across_without_hydrogen": {"atoms": "S–O", "angstrom": 3.06}, "hydrogens_on_no_anion": 0, "oxygens_with_two_or_more_hydrogens": 1, "quench_ps": 13.8, "structure_from_learned_potential": {"lattice_angstrom": [[11.0, 0.0, 0.0], [-5.5, 9.526, 0.0], [0.0, 0.0, 25.548]], "sites_fractional": [["Mo", 0.1569, 0.6559, 0.0578], ["S", 0.8254, 0.325, 0.9974], ["S", 0.8222, 0.3215, 0.1186], ["Mo", 0.3228, 0.9879, 0.0559], ["S", 0.9905, 0.6555, 0.997], ["S", 0.9908, 0.6568, 0.1187], ["Mo", 0.1567, 0.1555, 0.057], ["S", 0.8235, 0.8218, 0.9968], ["S", 0.8244, 0.8227, 0.1184], ["Mo", 0.3239, 0.4891, 0.0578], ["S", 0.9898, 0.1562, 0.9967], ["S", 0.9907, 0.1552, 0.1183], ["Mo", 0.491, 0.8223, 0.0575], ["S", 0.157, 0.4893, 0.9973], ["S", 0.1572, 0.4899, 0.119], ["Mo", 0.4905, 0.3223, 0.0567], ["S", 0.1553, 0.9886, 0.9959], ["S", 0.1579, 0.9897, 0.1175], ["Mo", 0.6577, 0.6557, 0.0578], ["S", 0.3234, 0.323, 0.9963], ["S", 0.3235, 0.321, 0.1179], ["Mo", 0.8236, 0.9884, 0.0574], ["S", 0.4912, 0.6556, 0.997], ["S", 0.4911, 0.6564, 0.1186], ["Mo", 0.6576, 0.1553, 0.0567], ["S", 0.3238, 0.8204, 0.9962], ["S", 0.3243, 0.8239, 0.1178], ["Mo", 0.8242, 0.4897, 0.0581], ["S", 0.4913, 0.156, 0.9954], ["S", 0.4886, 0.1536, 0.116], ["Mo", 0.9901, 0.822, 0.0574], ["S", 0.6588, 0.4902, 0.9968], ["S", 0.6563, 0.4881, 0.1185], ["Mo", 0.9903, 0.3225, 0.0581], ["S", 0.6574, 0.988, 0.9964], ["S", 0.6574, 0.9896, 0.1181], ["O", 0.3837, 0.4881, 0.4583], ["Hf", 0.7247, 0.7982, 0.7063], ["O", 0.5386, 0.2202, 0.2224], ["O", 0.5837, 0.837, 0.5755], ["Hf", 0.454, 0.394, 0.5144], ["O", 0.6698, 0.6154, 0.749], ["O", 0.679, 0.1746, 0.7401], ["O", 0.5907, 0.8645, 0.4666], ["O", 0.2872, 0.4256, 0.5506], ["Hf", 0.6628, 0.2642, 0.2808], ["Ta", 0.7312, 0.7615, 0.5722], ["O", 0.1726, 0.0486, 0.7776], ["O", 0.1203, 0.2601, 0.3662], ["Hf", 0.9429, 0.2892, 0.5929], ["Ta", 0.658, 0.4419, 0.7489], ["O", 0.828, 0.3941, 0.5818], ["Ta", 0.0251, 0.5519, 0.7093], ["Ta", 0.8771, 0.7567, 0.4454], ["O", 0.0644, 0.658, 0.3062], ["O", 0.5578, 0.0658, 0.4211], ["O", 0.0435, 0.4486, 0.533], ["Ta", 0.2552, 0.2745, 0.6159], ["O", 0.2324, 0.9719, 0.6022], ["O", 0.4754, 0.5341, 0.3539], ["O", 0.681, 0.3679, 0.8172], ["O", 0.7938, 0.1464, 0.6457], ["O", 0.8421, 0.829, 0.5113], ["O", 0.4384, 0.2033, 0.4833], ["Ta", 0.0086, 0.2991, 0.4111], ["O", 0.1064, 0.9027, 0.3012], ["O", 0.0847, 0.7378, 0.6828], ["O", 0.3365, 0.693, 0.4492], ["Ta", 0.4171, 0.8364, 0.5063], ["O", 0.0943, 0.2874, 0.473], ["Hf", 0.7127, 0.0894, 0.4713], ["Hf", 0.8594, 0.4564, 0.506], ["O", 0.1122, 0.4927, 0.4252], ["O", 0.8337, 0.0944, 0.4063], ["O", 0.0659, 0.2088, 0.6031], ["Hf", 0.6193, 0.0317, 0.5992], ["O", 0.534, 0.1797, 0.5936], ["O", 0.5536, 0.0457, 0.8223], ["O", 0.9922, 0.9188, 0.411], ["O", 0.5544, 0.0469, 0.5204], ["O", 0.7981, 0.8699, 0.6343], ["O", 0.4092, 0.4603, 0.2406], ["O", 0.2828, 0.2656, 0.8378], ["O", 0.8655, 0.3907, 0.2494], ["O", 0.0512, 0.1989, 0.7238], ["O", 0.2937, 0.1963, 0.552], ["O", 0.5542, 0.6157, 0.5423], ["O", 0.2959, 0.6789, 0.6498], ["Hf", 0.5121, 0.9697, 0.7475], ["O", 0.0643, 0.763, 0.8087], ["O", 0.5988, 0.8273, 0.3558], ["O", 0.1659, 0.4552, 0.2844], ["O", 0.5078, 0.9692, 0.6676], ["O", 0.291, 0.4443, 0.6531], ["O", 0.4688, 0.3129, 0.7492], ["O", 0.7881, 0.2252, 0.8865], ["O", 0.6743, 0.4514, 0.3049], ["O", 0.177, 0.5877, 0.7478], ["O", 0.4988, 0.7827, 0.7513], ["O", 0.9476, 0.6526, 0.4798], ["O", 0.2647, 0.1828, 0.6743], ["O", 0.9157, 0.3539, 0.3527], ["Ta", 0.7194, 0.221, 0.818], ["O", 0.7048, 0.1021, 0.2947], ["O", 0.7633, 0.6235, 0.5991], ["Ta", 0.6505, 0.5225, 0.366], ["Ta", 0.2148, 0.4951, 0.4894], ["O", 0.3047, 0.6571, 0.5421], ["O", 0.9002, 0.2666, 0.7875], ["Hf", 0.1126, 0.0541, 0.3469], ["Hf", 0.2922, 0.8615, 0.6501], ["Ta", 0.4624, 0.1636, 0.408], ["O", 0.696, 0.4124, 0.6805], ["O", 0.6631, 0.4328, 0.5197], ["Hf", 0.3031, 0.3938, 0.3046], ["Hf", 0.4082, 0.6073, 0.5996], ["O", 0.6726, 0.6719, 0.43], ["O", 0.9276, 0.8434, 0.7262], ["O", 0.5393, 0.6675, 0.6648], ["O", 0.4718, 0.4012, 0.5989], ["O", 0.5762, 0.3752, 0.4121], ["O", 0.8856, 0.526, 0.754], ["O", 0.2735, 0.0786, 0.3929], ["Ta", 0.0996, 0.8743, 0.7491], ["Ta", 0.0086, 0.4732, 0.2971], ["O", 0.3216, 0.4473, 0.7637], ["Hf", 0.5037, 0.6886, 0.4163], ["Ta", 0.3693, 0.0654, 0.5482], ["Hf", 0.2565, 0.249, 0.7482], ["Hf", 0.6578, 0.4069, 0.6055], ["Hf", 0.3603, 0.6011, 0.7178], ["O", 0.9042, 0.9982, 0.3167], ["Ta", 0.7516, 0.0034, 0.3405], ["O", 0.8418, 0.6352, 0.3826], ["O", 0.5242, 0.1908, 0.338], ["O", 0.25, 0.1998, 0.2967], ["O", 0.3061, 0.9231, 0.7296], ["Ta", 0.8763, 0.1808, 0.7195], ["O", 0.3019, 0.9142, 0.4924], ["O", 0.8335, 0.3012, 0.4574], ["O", 0.9767, 0.3835, 0.6724], ["O", 0.3962, 0.8987, 0.5797], ["O", 0.7601, 0.9858, 0.7337], ["O", 0.8032, 0.1328, 0.5455], ["H", 0.0753, 0.7563, 0.3069], ["H", 0.4256, 0.5256, 0.2129], ["H", 0.1625, 0.9353, 0.27], ["H", 0.4603, 0.2364, 0.222], ["H", 0.9911, 0.6649, 0.808], ["H", 0.3022, 0.1973, 0.8533], ["H", 0.8701, 0.2341, 0.9032], ["H", 0.3581, 0.3583, 0.8464]]}, "structure_after_r2scan": {"lattice_angstrom": [[11.0, 0.0, 0.0], [-5.5, 9.526, 0.0], [0.0, 0.0, 25.548]], "sites_fractional": [["Mo", 0.0619, 0.5987, 0.0581], ["S", 0.7281, 0.266, 0.9972], ["S", 0.7294, 0.265, 0.1191], ["Mo", 0.2286, 0.9322, 0.0578], ["S", 0.8947, 0.5983, 0.9972], ["S", 0.8957, 0.5989, 0.1195], ["Mo", 0.0621, 0.099, 0.0583], ["S", 0.7285, 0.7654, 0.9971], ["S", 0.7285, 0.7655, 0.1195], ["Mo", 0.2285, 0.4321, 0.0582], ["S", 0.8954, 0.0986, 0.997], ["S", 0.8953, 0.0991, 0.1193], ["Mo", 0.3954, 0.766, 0.0581], ["S", 0.0621, 0.4322, 0.9968], ["S", 0.0616, 0.432, 0.1193], ["Mo", 0.3954, 0.2653, 0.0584], ["S", 0.0614, 0.932, 0.9971], ["S", 0.0623, 0.9322, 0.1192], ["Mo", 0.5619, 0.5989, 0.0582], ["S", 0.229, 0.2654, 0.9972], ["S", 0.2289, 0.2657, 0.1196], ["Mo", 0.7285, 0.9322, 0.0582], ["S", 0.3952, 0.5989, 0.9971], ["S", 0.3949, 0.5991, 0.1192], ["Mo", 0.5618, 0.0991, 0.0583], ["S", 0.2287, 0.7653, 0.9968], ["S", 0.2285, 0.7658, 0.1191], ["Mo", 0.7284, 0.4319, 0.0587], ["S", 0.3956, 0.0994, 0.9968], ["S", 0.3943, 0.0978, 0.1192], ["Mo", 0.895, 0.7653, 0.0583], ["S", 0.5623, 0.4321, 0.9973], ["S", 0.5617, 0.4326, 0.1195], ["Mo", 0.8953, 0.2656, 0.0579], ["S", 0.5621, 0.9327, 0.9971], ["S", 0.562, 0.9326, 0.1194], ["O", 0.415, 0.5049, 0.459], ["Hf", 0.7488, 0.8148, 0.7084], ["O", 0.563, 0.2422, 0.2184], ["O", 0.6145, 0.8538, 0.5759], ["Hf", 0.4857, 0.4106, 0.5145], ["O", 0.6978, 0.6299, 0.7501], ["O", 0.7121, 0.1986, 0.7401], ["O", 0.6218, 0.8834, 0.4667], ["O", 0.3187, 0.443, 0.5509], ["Hf", 0.6843, 0.2768, 0.2774], ["Ta", 0.7617, 0.778, 0.5745], ["O", 0.2086, 0.0661, 0.7777], ["O", 0.1543, 0.282, 0.3668], ["Hf", 0.9743, 0.3086, 0.5923], ["Ta", 0.6862, 0.4569, 0.7502], ["O", 0.8598, 0.4138, 0.5818], ["Ta", 0.0594, 0.5716, 0.7089], ["Ta", 0.9065, 0.7743, 0.4465], ["O", 0.089, 0.6662, 0.3015], ["O", 0.5905, 0.0861, 0.4192], ["O", 0.0757, 0.468, 0.5333], ["Ta", 0.2863, 0.2915, 0.6157], ["O", 0.267, 0.9906, 0.6033], ["O", 0.5063, 0.5502, 0.354], ["O", 0.7145, 0.3865, 0.8178], ["O", 0.825, 0.1669, 0.6451], ["O", 0.872, 0.8446, 0.5135], ["O", 0.4706, 0.2216, 0.4825], ["Ta", 0.0394, 0.3188, 0.411], ["O", 0.1301, 0.9143, 0.3041], ["O", 0.1189, 0.7596, 0.6841], ["O", 0.3688, 0.7097, 0.4491], ["Ta", 0.4479, 0.8533, 0.5061], ["O", 0.1257, 0.3059, 0.4728], ["Hf", 0.7429, 0.1076, 0.471], ["Hf", 0.8907, 0.4757, 0.5059], ["O", 0.1412, 0.5118, 0.4266], ["O", 0.8647, 0.1157, 0.4059], ["O", 0.0979, 0.2288, 0.6023], ["Hf", 0.6514, 0.0496, 0.5986], ["O", 0.5658, 0.1971, 0.5929], ["O", 0.6011, 0.0614, 0.8227], ["O", 0.0172, 0.9395, 0.4128], ["O", 0.5842, 0.0645, 0.5196], ["O", 0.8263, 0.8876, 0.6368], ["O", 0.4429, 0.4593, 0.2425], ["O", 0.2502, 0.2867, 0.8346], ["O", 0.8882, 0.3922, 0.2464], ["O", 0.0805, 0.213, 0.7218], ["O", 0.3252, 0.2128, 0.5517], ["O", 0.5861, 0.6329, 0.5433], ["O", 0.3261, 0.6964, 0.6505], ["Hf", 0.5526, 0.9875, 0.7477], ["O", 0.0919, 0.7801, 0.8094], ["O", 0.6356, 0.8443, 0.3567], ["O", 0.1938, 0.4639, 0.28], ["O", 0.5432, 0.9884, 0.6676], ["O", 0.3227, 0.4615, 0.653], ["O", 0.4965, 0.3293, 0.7519], ["O", 0.8478, 0.2624, 0.8834], ["O", 0.7111, 0.4664, 0.3049], ["O", 0.209, 0.6062, 0.7488], ["O", 0.5393, 0.7975, 0.749], ["O", 0.9801, 0.6719, 0.4802], ["O", 0.2964, 0.199, 0.674], ["O", 0.953, 0.3733, 0.3512], ["Ta", 0.758, 0.2429, 0.8174], ["O", 0.727, 0.1168, 0.295], ["O", 0.7941, 0.6394, 0.6006], ["Ta", 0.6837, 0.5412, 0.3645], ["Ta", 0.2461, 0.5129, 0.4896], ["O", 0.3367, 0.6743, 0.5421], ["O", 0.9384, 0.2951, 0.7843], ["Hf", 0.1395, 0.0699, 0.3478], ["Hf", 0.3279, 0.8817, 0.6514], ["Ta", 0.4932, 0.1821, 0.4062], ["O", 0.7205, 0.4264, 0.6812], ["O", 0.6945, 0.4514, 0.5194], ["Hf", 0.3306, 0.4061, 0.3051], ["Hf", 0.4398, 0.6243, 0.5994], ["O", 0.7019, 0.6853, 0.4321], ["O", 0.9561, 0.8606, 0.7288], ["O", 0.5706, 0.682, 0.6639], ["O", 0.5027, 0.4176, 0.5986], ["O", 0.6126, 0.392, 0.41], ["O", 0.918, 0.5464, 0.7524], ["O", 0.3024, 0.0962, 0.3938], ["Ta", 0.129, 0.8904, 0.7495], ["Ta", 0.0354, 0.4816, 0.2922], ["O", 0.3495, 0.4627, 0.7632], ["Hf", 0.5368, 0.705, 0.4165], ["Ta", 0.4008, 0.0822, 0.5479], ["Hf", 0.2849, 0.2624, 0.7478], ["Hf", 0.6887, 0.4235, 0.6062], ["Hf", 0.3897, 0.6157, 0.7175], ["O", 0.9364, 0.0219, 0.3165], ["Ta", 0.7816, 0.023, 0.3403], ["O", 0.8735, 0.6574, 0.3825], ["O", 0.5456, 0.2059, 0.3352], ["O", 0.2762, 0.2122, 0.2976], ["O", 0.3433, 0.9376, 0.7314], ["Ta", 0.9087, 0.2011, 0.7181], ["O", 0.3321, 0.9301, 0.4923], ["O", 0.8637, 0.3202, 0.4575], ["O", 0.0124, 0.4047, 0.6709], ["O", 0.429, 0.9164, 0.5797], ["O", 0.786, 0.0071, 0.7341], ["O", 0.8334, 0.1518, 0.5451], ["H", 0.095, 0.761, 0.306], ["H", 0.4573, 0.5049, 0.2091], ["H", 0.1938, 0.9479, 0.2748], ["H", 0.4853, 0.2599, 0.2213], ["H", 0.0148, 0.6837, 0.8067], ["H", 0.2678, 0.2446, 0.8646], ["H", 0.9446, 0.2904, 0.8895], ["H", 0.2962, 0.3879, 0.8389]]}, "definitions": "The barrier for holes is the channel's valence edge less the insulator's, and that for electrons is the insulator's conduction edge less the channel's. By our own rule, the glass's valence edge passes over one filled level for every 20 anions, which in oxides usually puts it 0.2 to 0.7 eV under the highest, and with nitrogen can put it further. Its conduction edge passes over up to as many empty levels that are spread over fewer than ten atoms.", "run_times": ["r²SCAN and HSE06 on the channel in our DFT code, 2 runs (3 to 12 atoms): 8 to 30 s each on 16 vCPUs (AMD EPYC, Intel Xeon).", "melt, quench and vibrations of the glass with PET-MAD, 6 runs (104 atoms): 1,534 to 1,599 s each on 4 vCPUs (AMD EPYC).", "r²SCAN relaxation of the glass in our DFT code, 6 runs (104 atoms): 231 to 659 s each on 16 vCPUs (AMD EPYC, Intel Xeon).", "levels of the glass in our DFT code, once with HSE06 and twice with dielectric-dependent PBE0, 6 runs (104 atoms): 315 to 992 s each on 16 vCPUs (AMD EPYC, Intel Xeon).", "melt and quench of the film with PET-MAD, 16 runs (116 atoms): 1,601 to 2,113 s each on 4 vCPUs (AMD EPYC).", "relaxation of the sheet on the film with PET-MAD and D3, 16 runs (152 atoms): 332 to 629 s each on 4 vCPUs (AMD EPYC).", "r²SCAN+rVV10 relaxation of the stack in our DFT code, 16 runs (152 atoms): 73 to 117 s each on 16 vCPUs (AMD EPYC)."]}